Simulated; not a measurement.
{"material": "amorphous P₀.₇Ga₀.₃O₂.₂ on GaN", "family": "amorphous insulators on GaN and silicon carbide", "design": {"channel": "GaN", "host": "P", "guest": "Ga", "share": 0.3, "nitrogen": 0}, "what": "one periodic stack of amorphous P₀.₇Ga₀.₃O₂.₂ and GaN(0001), with two interfaces", "formula": "Ga131H18N120O88P25", "method": "Quenched from the melt with the learned potential PET-MAD, and partly relaxed in r²SCAN with the channel's inner planes held. The barriers use this stack's line-up, HSE06 edges for the channel, and dielectric-dependent PBE0 edges for the vibrating glass. The channel is two mirrored halves, whose backs are capped with hydrogen and face each other across a gap.", "check_against_measurements": {"summary": "Barriers for holes were compared with 18 photoemission values from three groups, mostly of simple oxides on GaN. A change of insulator within one group's values was 0.63 eV off, against 1.03 eV for predicting no change, but among the metal oxides alone it was hardly better than predicting no change. Barriers for electrons failed the same check (1.6 eV off, no better than no change), and oxynitrides, the interface's own dipole and the other properties are unchecked.", "properties": {"barrier for holes": {"bar": "missed, with an error in a change of 0.63 eV, where 0.5 was allowed and predicting no change gives 1.03", "least_change_taken_as_resolved": "0.65 eV"}}, "failed": {"barrier for electrons": "an error in a change of 1.63 eV, against a bar of 0.50 and 1.60 for predicting no change"}}, "known_limit": "Against 12 measured cases on GaN and SiC, ten of this method's conduction edges were within about 0.8 eV, as often high as low. MgO's was about 3 eV too low, and that of an oxide of Al and Ti 1.5 eV too high. So a change in the barrier for electrons between insulators was no better than predicting none.", "caveats": ["By our own rule, a cell is partly crystallised if its cations' strongest Bragg peak is over half a perfect crystal's. Glassy ones have 0.15 to 0.4 of it, and some lie between.", "The hybrid's gaps of these glasses can miss those of real films by about 2 eV either way. Silica's is 9.9 eV against a measured 8.9 (Afanas'ev and Stesmans, 2000), and MgO's barriers on GaN are 2.3 eV for holes and 0.1 for electrons, against a measured 1.2 and 2.8 (Supardan and colleagues, 2019)."], "quench_ps": 13.8, "partly_crystallised": false, "strongest_bragg_peak_of_the_cations": 0.231, "barriers_ev": {"electrons": 3.856, "holes": 1.453}, "r2scan_gap_at_one_k_point_ev": 0.917, "largest_force_left_ev_angstrom": 0.098, "structure_from_learned_potential": {"lattice_angstrom": [[9.567, 5.524, 0.0], [-9.567, 5.524, 0.0], [0.0, 0.0, 51.278]], "sites_fractional": [["Ga", 0.0035, 0.505, 0.5458], ["Ga", 0.1674, 0.8315, 0.5449], ["Ga", 0.001, 0.9991, 0.5457], ["Ga", 0.1681, 0.3389, 0.546], ["Ga", 0.3434, 0.6544, 0.5473], ["Ga", 0.3373, 0.1677, 0.5462], ["Ga", 0.4982, 0.5127, 0.5461], ["Ga", 0.6726, 0.8352, 0.5483], ["Ga", 0.5047, 0.9974, 0.5478], ["Ga", 0.673, 0.3312, 0.5494], ["Ga", 0.8364, 0.6703, 0.5452], ["Ga", 0.8365, 0.1694, 0.5458], ["N", 0.1774, 0.6662, 0.5352], ["N", 0.3377, 0.9994, 0.5352], ["N", 0.1688, 0.1689, 0.5358], ["N", 0.3299, 0.4914, 0.5309], ["N", 0.5029, 0.8305, 0.5358], ["N", 0.5058, 0.3409, 0.5373], ["N", 0.6687, 0.6694, 0.5339], ["N", 0.8356, 0.0021, 0.534], ["N", 0.6656, 0.1628, 0.5342], ["N", 0.8355, 0.5021, 0.535], ["N", 0.0039, 0.8348, 0.5327], ["N", 0.0007, 0.3373, 0.5339], ["Ga", 0.1687, 0.666, 0.4966], ["Ga", 0.3346, 0.9998, 0.4965], ["Ga", 0.1668, 0.1673, 0.4967], ["Ga", 0.3328, 0.4992, 0.4946], ["Ga", 0.5007, 0.833, 0.4971], ["Ga", 0.5019, 0.3354, 0.4975], ["Ga", 0.6667, 0.6674, 0.4962], ["Ga", 0.8329, 0.9999, 0.4964], ["Ga", 0.6663, 0.1661, 0.4965], ["Ga", 0.833, 0.4997, 0.4967], ["Ga", 0.0001, 0.8335, 0.4955], ["Ga", 0.0, 0.3337, 0.4961], ["N", 0.0, 0.5, 0.484], ["N", 0.1667, 0.8333, 0.484], ["N", 0.0, 0.0, 0.484], ["N", 0.1667, 0.3333, 0.484], ["N", 0.3333, 0.6667, 0.484], ["N", 0.3333, 0.1667, 0.484], ["N", 0.5, 0.5, 0.484], ["N", 0.6667, 0.8333, 0.484], ["N", 0.5, 0.0, 0.484], ["N", 0.6667, 0.3333, 0.484], ["N", 0.8333, 0.6667, 0.484], ["N", 0.8333, 0.1667, 0.484], ["Ga", 0.0, 0.5, 0.4459], ["Ga", 0.1667, 0.8333, 0.4459], ["Ga", 0.0, 0.0, 0.4459], ["Ga", 0.1667, 0.3333, 0.4459], ["Ga", 0.3333, 0.6667, 0.4459], ["Ga", 0.3333, 0.1667, 0.4459], ["Ga", 0.5, 0.5, 0.4459], ["Ga", 0.6667, 0.8333, 0.4459], ["Ga", 0.5, 0.0, 0.4459], ["Ga", 0.6667, 0.3333, 0.4459], ["Ga", 0.8333, 0.6667, 0.4459], ["Ga", 0.8333, 0.1667, 0.4459], ["N", 0.1667, 0.6667, 0.4334], ["N", 0.3333, 1.0, 0.4334], ["N", 0.1667, 0.1667, 0.4334], ["N", 0.3333, 0.5, 0.4334], ["N", 0.5, 0.8333, 0.4334], ["N", 0.5, 0.3333, 0.4334], ["N", 0.6667, 0.6667, 0.4334], ["N", 0.8333, 1.0, 0.4334], ["N", 0.6667, 0.1667, 0.4334], ["N", 0.8333, 0.5, 0.4334], ["N", 0.0, 0.8333, 0.4334], ["N", 1.0, 0.3333, 0.4334], ["Ga", 0.1667, 0.6667, 0.3952], ["Ga", 0.3333, 1.0, 0.3952], ["Ga", 0.1667, 0.1667, 0.3952], ["Ga", 0.3333, 0.5, 0.3952], ["Ga", 0.5, 0.8333, 0.3952], ["Ga", 0.5, 0.3333, 0.3952], ["Ga", 0.6667, 0.6667, 0.3952], ["Ga", 0.8333, 1.0, 0.3952], ["Ga", 0.6667, 0.1667, 0.3952], ["Ga", 0.8333, 0.5, 0.3952], ["Ga", 0.0, 0.8333, 0.3952], ["Ga", 1.0, 0.3333, 0.3952], ["N", 0.0, 0.5, 0.3827], ["N", 0.1667, 0.8333, 0.3827], ["N", 0.0, 0.0, 0.3827], ["N", 0.1667, 0.3333, 0.3827], ["N", 0.3333, 0.6667, 0.3827], ["N", 0.3333, 0.1667, 0.3827], ["N", 0.5, 0.5, 0.3827], ["N", 0.6667, 0.8333, 0.3827], ["N", 0.5, 0.0, 0.3827], ["N", 0.6667, 0.3333, 0.3827], ["N", 0.8333, 0.6667, 0.3827], ["N", 0.8333, 0.1667, 0.3827], ["Ga", 0.0, 0.5, 0.3446], ["Ga", 0.1667, 0.8333, 0.3446], ["Ga", 0.0, 0.0, 0.3446], ["Ga", 0.1667, 0.3333, 0.3446], ["Ga", 0.3333, 0.6667, 0.3446], ["Ga", 0.3333, 0.1667, 0.3446], ["Ga", 0.5, 0.5, 0.3446], ["Ga", 0.6667, 0.8333, 0.3446], ["Ga", 0.5, 0.0, 0.3446], ["Ga", 0.6667, 0.3333, 0.3446], ["Ga", 0.8333, 0.6667, 0.3446], ["Ga", 0.8333, 0.1667, 0.3446], ["N", 0.1667, 0.6667, 0.3321], ["N", 0.3333, 1.0, 0.3321], ["N", 0.1667, 0.1667, 0.3321], ["N", 0.3333, 0.5, 0.3321], ["N", 0.5, 0.8333, 0.3321], ["N", 0.5, 0.3333, 0.3321], ["N", 0.6667, 0.6667, 0.3321], ["N", 0.8333, 1.0, 0.3321], ["N", 0.6667, 0.1667, 0.3321], ["N", 0.8333, 0.5, 0.3321], ["N", 0.0, 0.8333, 0.3321], ["N", 1.0, 0.3333, 0.3321], ["H", 0.3333, 1.0, 0.3122], ["H", 0.1667, 0.1667, 0.3122], ["H", 0.3333, 0.5, 0.3122], ["H", 0.5, 0.8333, 0.3122], ["H", 0.6667, 0.6667, 0.3122], ["H", 0.6667, 0.1667, 0.3122], ["H", 0.8333, 0.5, 0.3122], ["H", 0.0, 0.8333, 0.3122], ["H", 1.0, 0.3333, 0.3122], ["Ga", 0.9952, 0.49, 0.9974], ["Ga", 0.1685, 0.8326, 0.0004], ["Ga", 0.0031, 0.9994, 0.0026], ["Ga", 0.1733, 0.3348, 0.9995], ["Ga", 0.336, 0.6684, 0.9998], ["Ga", 0.334, 0.1639, 0.0025], ["Ga", 0.5001, 0.5006, 0.9998], ["Ga", 0.6746, 0.832, 0.9983], ["Ga", 0.5039, 0.0003, 0.002], ["Ga", 0.6683, 0.3295, 0.9991], ["Ga", 0.8369, 0.6666, 0.0006], ["Ga", 0.8348, 0.1633, 0.0014], ["N", 0.1625, 0.6598, 0.011], ["N", 0.3348, 0.9974, 0.0137], ["N", 0.1688, 0.1677, 0.0131], ["N", 0.3351, 0.5032, 0.0126], ["N", 0.5071, 0.832, 0.0119], ["N", 0.5033, 0.3337, 0.0116], ["N", 0.6681, 0.6642, 0.0123], ["N", 0.8342, 0.998, 0.0132], ["N", 0.6679, 0.1657, 0.0135], ["N", 0.8342, 0.4978, 0.0115], ["N", 0.0047, 0.8317, 0.0136], ["N", 0.0047, 0.3314, 0.012], ["Ga", 0.1654, 0.6649, 0.0498], ["Ga", 0.3332, 0.9991, 0.0513], ["Ga", 0.1667, 0.1674, 0.051], ["Ga", 0.3335, 0.5006, 0.0505], ["Ga", 0.5016, 0.8327, 0.0503], ["Ga", 0.5015, 0.3342, 0.0503], ["Ga", 0.6668, 0.6667, 0.0503], ["Ga", 0.8325, 0.9994, 0.0509], ["Ga", 0.6668, 0.1669, 0.051], ["Ga", 0.8339, 0.4997, 0.05], ["Ga", 0.0009, 0.8327, 0.0511], ["Ga", 0.0013, 0.3338, 0.0502], ["N", 0.0, 0.5, 0.0631], ["N", 0.1667, 0.8333, 0.0631], ["N", 0.0, 0.0, 0.0631], ["N", 0.1667, 0.3333, 0.0631], ["N", 0.3333, 0.6667, 0.0631], ["N", 0.3333, 0.1667, 0.0631], ["N", 0.5, 0.5, 0.0631], ["N", 0.6667, 0.8333, 0.0631], ["N", 0.5, 0.0, 0.0631], ["N", 0.6667, 0.3333, 0.0631], ["N", 0.8333, 0.6667, 0.0631], ["N", 0.8333, 0.1667, 0.0631], ["Ga", 0.0, 0.5, 0.1013], ["Ga", 0.1667, 0.8333, 0.1013], ["Ga", 0.0, 0.0, 0.1013], ["Ga", 0.1667, 0.3333, 0.1013], ["Ga", 0.3333, 0.6667, 0.1013], ["Ga", 0.3333, 0.1667, 0.1013], ["Ga", 0.5, 0.5, 0.1013], ["Ga", 0.6667, 0.8333, 0.1013], ["Ga", 0.5, 0.0, 0.1013], ["Ga", 0.6667, 0.3333, 0.1013], ["Ga", 0.8333, 0.6667, 0.1013], ["Ga", 0.8333, 0.1667, 0.1013], ["N", 0.1667, 0.6667, 0.1138], ["N", 0.3333, 1.0, 0.1138], ["N", 0.1667, 0.1667, 0.1138], ["N", 0.3333, 0.5, 0.1138], ["N", 0.5, 0.8333, 0.1138], ["N", 0.5, 0.3333, 0.1138], ["N", 0.6667, 0.6667, 0.1138], ["N", 0.8333, 1.0, 0.1138], ["N", 0.6667, 0.1667, 0.1138], ["N", 0.8333, 0.5, 0.1138], ["N", 0.0, 0.8333, 0.1138], ["N", 1.0, 0.3333, 0.1138], ["Ga", 0.1667, 0.6667, 0.1519], ["Ga", 0.3333, 1.0, 0.1519], ["Ga", 0.1667, 0.1667, 0.1519], ["Ga", 0.3333, 0.5, 0.1519], ["Ga", 0.5, 0.8333, 0.1519], ["Ga", 0.5, 0.3333, 0.1519], ["Ga", 0.6667, 0.6667, 0.1519], ["Ga", 0.8333, 1.0, 0.1519], ["Ga", 0.6667, 0.1667, 0.1519], ["Ga", 0.8333, 0.5, 0.1519], ["Ga", 0.0, 0.8333, 0.1519], ["Ga", 1.0, 0.3333, 0.1519], ["N", 0.0, 0.5, 0.1644], ["N", 0.1667, 0.8333, 0.1644], ["N", 0.0, 0.0, 0.1644], ["N", 0.1667, 0.3333, 0.1644], ["N", 0.3333, 0.6667, 0.1644], ["N", 0.3333, 0.1667, 0.1644], ["N", 0.5, 0.5, 0.1644], ["N", 0.6667, 0.8333, 0.1644], ["N", 0.5, 0.0, 0.1644], ["N", 0.6667, 0.3333, 0.1644], ["N", 0.8333, 0.6667, 0.1644], ["N", 0.8333, 0.1667, 0.1644], ["Ga", 0.0, 0.5, 0.2026], ["Ga", 0.1667, 0.8333, 0.2026], ["Ga", 0.0, 0.0, 0.2026], ["Ga", 0.1667, 0.3333, 0.2026], ["Ga", 0.3333, 0.6667, 0.2026], ["Ga", 0.3333, 0.1667, 0.2026], ["Ga", 0.5, 0.5, 0.2026], ["Ga", 0.6667, 0.8333, 0.2026], ["Ga", 0.5, 0.0, 0.2026], ["Ga", 0.6667, 0.3333, 0.2026], ["Ga", 0.8333, 0.6667, 0.2026], ["Ga", 0.8333, 0.1667, 0.2026], ["N", 0.1667, 0.6667, 0.2151], ["N", 0.3333, 1.0, 0.2151], ["N", 0.1667, 0.1667, 0.2151], ["N", 0.3333, 0.5, 0.2151], ["N", 0.5, 0.8333, 0.2151], ["N", 0.5, 0.3333, 0.2151], ["N", 0.6667, 0.6667, 0.2151], ["N", 0.8333, 1.0, 0.2151], ["N", 0.6667, 0.1667, 0.2151], ["N", 0.8333, 0.5, 0.2151], ["N", 0.0, 0.8333, 0.2151], ["N", 1.0, 0.3333, 0.2151], ["H", 0.3333, 1.0, 0.235], ["H", 0.1667, 0.1667, 0.235], ["H", 0.3333, 0.5, 0.235], ["H", 0.5, 0.8333, 0.235], ["H", 0.6667, 0.6667, 0.235], ["H", 0.6667, 0.1667, 0.235], ["H", 0.8333, 0.5, 0.235], ["H", 0.0, 0.8333, 0.235], ["H", 1.0, 0.3333, 0.235], ["P", 0.853, 0.1609, 0.8406], ["O", 0.5741, 0.16, 0.628], ["O", 0.2474, 0.9482, 0.8929], ["O", 0.3247, 0.1451, 0.9671], ["O", 0.9668, 0.7593, 0.886], ["P", 0.4871, 0.435, 0.7236], ["O", 0.7103, 0.3542, 0.887], ["P", 0.8108, 0.69, 0.8828], ["O", 0.117, 0.7932, 0.5797], ["O", 0.8482, 0.2544, 0.6682], ["P", 0.4345, 0.0811, 0.6414], ["P", 0.6489, 0.4448, 0.8813], ["O", 0.9554, 0.1055, 0.6575], ["O", 0.7634, 0.8011, 0.8779], ["O", 0.2581, 0.6998, 0.5985], ["O", 0.7275, 0.837, 0.9631], ["P", 0.5945, 0.4634, 0.6272], ["O", 0.8685, 0.8328, 0.6211], ["O", 0.1679, 0.2806, 0.6923], ["O", 0.5231, 0.3891, 0.6524], ["O", 0.5571, 0.455, 0.7483], ["O", 0.3566, 0.8664, 0.9253], ["O", 0.5276, 0.3419, 0.6048], ["O", 0.0011, 0.2628, 0.8397], ["O", 0.1632, 0.8083, 0.698], ["O", 0.8942, 0.1884, 0.7703], ["O", 0.4859, 0.6596, 0.6735], ["P", 0.1065, 0.6786, 0.5977], ["P", 0.3458, 0.4388, 0.9469], ["P", 0.8654, 0.8413, 0.9551], ["O", 0.709, 0.6661, 0.6607], ["O", 0.8954, 0.852, 0.9261], ["O", 0.6331, 0.9095, 0.7308], ["Ga", 0.0653, 0.9337, 0.9041], ["O", 0.7556, 0.1859, 0.858], ["O", 0.7362, 0.3871, 0.6831], ["Ga", 0.5478, 0.2934, 0.6802], ["O", 0.1697, 0.0771, 0.9274], ["O", 0.45, 0.3057, 0.707], ["P", 0.0778, 0.8722, 0.686], ["O", 0.8188, 0.17, 0.966], ["Ga", 0.4236, 0.8599, 0.6092], ["O", 0.8685, 0.0701, 0.7102], ["P", 0.8157, 0.2959, 0.9532], ["O", 0.3511, 0.9297, 0.6332], ["Ga", 0.8932, 0.2227, 0.7354], ["O", 0.9971, 0.0217, 0.8829], ["O", 0.7561, 0.5755, 0.8606], ["O", 0.5174, 0.042, 0.8925], ["P", 0.8716, 0.3835, 0.6854], ["O", 0.6966, 0.1562, 0.7353], ["P", 0.1952, 0.3893, 0.7137], ["O", 0.9897, 0.9723, 0.9675], ["P", 0.712, 0.9574, 0.7042], ["O", 0.9892, 0.5159, 0.673], ["O", 0.5467, 0.5608, 0.6171], ["P", 0.3834, 0.9954, 0.9069], ["O", 0.0161, 0.5272, 0.5842], ["O", 0.3397, 0.1355, 0.5819], ["O", 0.4166, 0.1251, 0.925], ["O", 0.9843, 0.9675, 0.5812], ["Ga", 0.0475, 0.0882, 0.6874], ["O", 0.8246, 0.0047, 0.8496], ["O", 0.7732, 0.1041, 0.6279], ["O", 0.7192, 0.8173, 0.6973], ["P", 0.8509, 0.8388, 0.5919], ["P", 0.3124, 0.1657, 0.9386], ["O", 0.8051, 0.2705, 0.9241], ["Ga", 0.012, 0.3487, 0.5958], ["O", 0.4783, 0.5107, 0.9645], ["O", 0.7138, 0.3093, 0.5821], ["O", 0.3489, 0.4449, 0.7249], ["O", 0.4422, 0.9646, 0.7448], ["O", 0.2863, 0.3041, 0.6061], ["P", 0.3684, 0.2299, 0.6053], ["O", 0.1562, 0.0096, 0.6701], ["O", 0.4488, 0.1095, 0.6703], ["P", 0.8437, 0.9727, 0.8784], ["O", 0.2093, 0.8428, 0.9642], ["P", 0.3458, 0.8477, 0.9559], ["O", 0.7743, 0.0262, 0.8966], ["O", 0.4462, 0.6086, 0.5736], ["O", 0.7234, 0.852, 0.5836], ["O", 0.3435, 0.7138, 0.9639], ["P", 0.7972, 0.0607, 0.7868], ["Ga", 0.6919, 0.1584, 0.6003], ["O", 0.3374, 0.1416, 0.6303], ["O", 0.5366, 0.9885, 0.5846], ["O", 0.8672, 0.1906, 0.5815], ["O", 0.3102, 0.534, 0.6361], ["O", 0.7504, 0.5168, 0.6262], ["Ga", 0.8819, 0.6935, 0.6386], ["O", 0.3019, 0.7157, 0.6636], ["Ga", 0.7155, 0.1799, 0.8928], ["O", 0.6409, 0.0025, 0.7753], ["O", 0.8587, 0.7054, 0.9654], ["O", 0.3307, 0.5221, 0.9266], ["O", 0.9083, 0.3661, 0.7127], ["O", 0.8341, 0.9528, 0.7903], ["P", 0.8964, 0.1902, 0.6456], ["O", 0.0072, 0.9219, 0.7063], ["O", 0.949, 0.4333, 0.9621], ["O", 0.5883, 0.5627, 0.7034], ["P", 0.6305, 0.6775, 0.6827], ["O", 0.0937, 0.3216, 0.7358], ["O", 0.0084, 0.3211, 0.6306], ["P", 0.5904, 0.0141, 0.747], ["O", 0.2058, 0.524, 0.7034], ["O", 0.9699, 0.7516, 0.6692], ["Ga", 0.1585, 0.6461, 0.6874], ["O", 0.4768, 0.9778, 0.9661], ["O", 0.1793, 0.4135, 0.5797], ["Ga", 0.3592, 0.5007, 0.6031], ["O", 0.6432, 0.9867, 0.6827], ["O", 0.0408, 0.6785, 0.6232], ["O", 0.8318, 0.6999, 0.5805], ["O", 0.5019, 0.3878, 0.8754], ["O", 0.7736, 0.1221, 0.8135], ["O", 0.4983, 0.7841, 0.6314], ["O", 0.2154, 0.346, 0.9643], ["P", 0.3964, 0.6726, 0.6505], ["O", 0.6876, 0.3055, 0.9637], ["O", 0.7142, 0.5777, 0.9036], ["O", 0.3729, 0.3206, 0.9318]]}, "structure_after_r2scan": {"lattice_angstrom": [[9.567, 5.524, 0.0], [-9.567, 5.524, 0.0], [0.0, 0.0, 51.278]], "sites_fractional": [["Ga", 0.0022, 0.504, 0.5462], ["Ga", 0.1646, 0.8301, 0.5452], ["Ga", 0.9988, 0.9978, 0.5463], ["Ga", 0.1658, 0.3387, 0.5466], ["Ga", 0.3416, 0.6536, 0.5478], ["Ga", 0.3355, 0.1674, 0.5469], ["Ga", 0.4958, 0.5116, 0.5466], ["Ga", 0.6701, 0.8345, 0.5482], ["Ga", 0.502, 0.9962, 0.5484], ["Ga", 0.6708, 0.3302, 0.5498], ["Ga", 0.8338, 0.6692, 0.5457], ["Ga", 0.8343, 0.1681, 0.5461], ["N", 0.1758, 0.6656, 0.5353], ["N", 0.3354, 0.9989, 0.5356], ["N", 0.1669, 0.1682, 0.5362], ["N", 0.3279, 0.4909, 0.5312], ["N", 0.5008, 0.8298, 0.5359], ["N", 0.5036, 0.34, 0.5373], ["N", 0.6662, 0.6684, 0.534], ["N", 0.8342, 0.0015, 0.5341], ["N", 0.6635, 0.1615, 0.5344], ["N", 0.8339, 0.5014, 0.5353], ["N", 0.0014, 0.8338, 0.5329], ["N", 0.9988, 0.3364, 0.534], ["Ga", 0.1685, 0.666, 0.4968], ["Ga", 0.3344, 0.9998, 0.4968], ["Ga", 0.1665, 0.1673, 0.497], ["Ga", 0.3326, 0.4991, 0.4949], ["Ga", 0.5004, 0.833, 0.4972], ["Ga", 0.5015, 0.3354, 0.4977], ["Ga", 0.6663, 0.6672, 0.4963], ["Ga", 0.8329, 0.0, 0.4965], ["Ga", 0.666, 0.1659, 0.4968], ["Ga", 0.8328, 0.4998, 0.4969], ["Ga", 0.9997, 0.8335, 0.4957], ["Ga", 0.9999, 0.3337, 0.4962], ["N", 0.0, 0.5, 0.484], ["N", 0.1667, 0.8333, 0.484], ["N", 0.0, 0.0, 0.484], ["N", 0.1667, 0.3333, 0.484], ["N", 0.3333, 0.6667, 0.484], ["N", 0.3333, 0.1667, 0.484], ["N", 0.5, 0.5, 0.484], ["N", 0.6667, 0.8333, 0.484], ["N", 0.5, 0.0, 0.484], ["N", 0.6667, 0.3333, 0.484], ["N", 0.8333, 0.6667, 0.484], ["N", 0.8333, 0.1667, 0.484], ["Ga", 0.0, 0.5, 0.4459], ["Ga", 0.1667, 0.8333, 0.4459], ["Ga", 0.0, 0.0, 0.4459], ["Ga", 0.1667, 0.3333, 0.4459], ["Ga", 0.3333, 0.6667, 0.4459], ["Ga", 0.3333, 0.1667, 0.4459], ["Ga", 0.5, 0.5, 0.4459], ["Ga", 0.6667, 0.8333, 0.4459], ["Ga", 0.5, 0.0, 0.4459], ["Ga", 0.6667, 0.3333, 0.4459], ["Ga", 0.8333, 0.6667, 0.4459], ["Ga", 0.8333, 0.1667, 0.4459], ["N", 0.1667, 0.6667, 0.4334], ["N", 0.3333, 1.0, 0.4334], ["N", 0.1667, 0.1667, 0.4334], ["N", 0.3333, 0.5, 0.4334], ["N", 0.5, 0.8333, 0.4334], ["N", 0.5, 0.3333, 0.4334], ["N", 0.6667, 0.6667, 0.4334], ["N", 0.8333, 1.0, 0.4334], ["N", 0.6667, 0.1667, 0.4334], ["N", 0.8333, 0.5, 0.4334], ["N", 0.0, 0.8333, 0.4334], ["N", 1.0, 0.3333, 0.4334], ["Ga", 0.1667, 0.6667, 0.3952], ["Ga", 0.3333, 1.0, 0.3952], ["Ga", 0.1667, 0.1667, 0.3952], ["Ga", 0.3333, 0.5, 0.3952], ["Ga", 0.5, 0.8333, 0.3952], ["Ga", 0.5, 0.3333, 0.3952], ["Ga", 0.6667, 0.6667, 0.3952], ["Ga", 0.8333, 1.0, 0.3952], ["Ga", 0.6667, 0.1667, 0.3952], ["Ga", 0.8333, 0.5, 0.3952], ["Ga", 0.0, 0.8333, 0.3952], ["Ga", 1.0, 0.3333, 0.3952], ["N", 0.0, 0.5, 0.3827], ["N", 0.1667, 0.8333, 0.3827], ["N", 0.0, 0.0, 0.3827], ["N", 0.1667, 0.3333, 0.3827], ["N", 0.3333, 0.6667, 0.3827], ["N", 0.3333, 0.1667, 0.3827], ["N", 0.5, 0.5, 0.3827], ["N", 0.6667, 0.8333, 0.3827], ["N", 0.5, 0.0, 0.3827], ["N", 0.6667, 0.3333, 0.3827], ["N", 0.8333, 0.6667, 0.3827], ["N", 0.8333, 0.1667, 0.3827], ["Ga", 0.0, 0.5, 0.3446], ["Ga", 0.1667, 0.8333, 0.3446], ["Ga", 0.0, 0.0, 0.3446], ["Ga", 0.1667, 0.3333, 0.3446], ["Ga", 0.3333, 0.6667, 0.3446], ["Ga", 0.3333, 0.1667, 0.3446], ["Ga", 0.5, 0.5, 0.3446], ["Ga", 0.6667, 0.8333, 0.3446], ["Ga", 0.5, 0.0, 0.3446], ["Ga", 0.6667, 0.3333, 0.3446], ["Ga", 0.8333, 0.6667, 0.3446], ["Ga", 0.8333, 0.1667, 0.3446], ["N", 0.1667, 0.6667, 0.3321], ["N", 0.3333, 1.0, 0.3321], ["N", 0.1667, 0.1667, 0.3321], ["N", 0.3333, 0.5, 0.3321], ["N", 0.5, 0.8333, 0.3321], ["N", 0.5, 0.3333, 0.3321], ["N", 0.6667, 0.6667, 0.3321], ["N", 0.8333, 1.0, 0.3321], ["N", 0.6667, 0.1667, 0.3321], ["N", 0.8333, 0.5, 0.3321], ["N", 0.0, 0.8333, 0.3321], ["N", 1.0, 0.3333, 0.3321], ["H", 0.3333, 1.0, 0.3122], ["H", 0.1667, 0.1667, 0.3122], ["H", 0.3333, 0.5, 0.3122], ["H", 0.5, 0.8333, 0.3122], ["H", 0.6667, 0.6667, 0.3122], ["H", 0.6667, 0.1667, 0.3122], ["H", 0.8333, 0.5, 0.3122], ["H", 0.0, 0.8333, 0.3122], ["H", 1.0, 0.3333, 0.3122], ["Ga", 0.9933, 0.4912, 0.9973], ["Ga", 0.1669, 0.8336, 0.0004], ["Ga", 0.0021, 0.0012, 0.0024], ["Ga", 0.1719, 0.3369, 0.9996], ["Ga", 0.3345, 0.6699, 0.9996], ["Ga", 0.3311, 0.1645, 0.0019], ["Ga", 0.4986, 0.5027, 0.9999], ["Ga", 0.6725, 0.8333, 0.9987], ["Ga", 0.502, 0.0014, 0.0016], ["Ga", 0.6667, 0.331, 0.9994], ["Ga", 0.8353, 0.6682, 0.0006], ["Ga", 0.8331, 0.1647, 0.0009], ["N", 0.1611, 0.6607, 0.0111], ["N", 0.3335, 0.9992, 0.0136], ["N", 0.1673, 0.1696, 0.0133], ["N", 0.334, 0.5052, 0.0129], ["N", 0.5054, 0.8336, 0.0119], ["N", 0.5006, 0.3341, 0.0113], ["N", 0.6668, 0.6655, 0.0125], ["N", 0.833, 0.0001, 0.0132], ["N", 0.6662, 0.1665, 0.0134], ["N", 0.8329, 0.4995, 0.0117], ["N", 0.0037, 0.8334, 0.0136], ["N", 0.0028, 0.3327, 0.0119], ["Ga", 0.1651, 0.6649, 0.0497], ["Ga", 0.3331, 0.9996, 0.0511], ["Ga", 0.1665, 0.1676, 0.051], ["Ga", 0.3332, 0.501, 0.0506], ["Ga", 0.5013, 0.833, 0.0502], ["Ga", 0.5008, 0.334, 0.0502], ["Ga", 0.6666, 0.6668, 0.0504], ["Ga", 0.8325, 0.9999, 0.0508], ["Ga", 0.6665, 0.1667, 0.0509], ["Ga", 0.8338, 0.5001, 0.05], ["Ga", 0.0008, 0.833, 0.0511], ["Ga", 0.0009, 0.3339, 0.0501], ["N", 0.0, 0.5, 0.0631], ["N", 0.1667, 0.8333, 0.0631], ["N", 0.0, 0.0, 0.0631], ["N", 0.1667, 0.3333, 0.0631], ["N", 0.3333, 0.6667, 0.0631], ["N", 0.3333, 0.1667, 0.0631], ["N", 0.5, 0.5, 0.0631], ["N", 0.6667, 0.8333, 0.0631], ["N", 0.5, 0.0, 0.0631], ["N", 0.6667, 0.3333, 0.0631], ["N", 0.8333, 0.6667, 0.0631], ["N", 0.8333, 0.1667, 0.0631], ["Ga", 0.0, 0.5, 0.1013], ["Ga", 0.1667, 0.8333, 0.1013], ["Ga", 0.0, 0.0, 0.1013], ["Ga", 0.1667, 0.3333, 0.1013], ["Ga", 0.3333, 0.6667, 0.1013], ["Ga", 0.3333, 0.1667, 0.1013], ["Ga", 0.5, 0.5, 0.1013], ["Ga", 0.6667, 0.8333, 0.1013], ["Ga", 0.5, 0.0, 0.1013], ["Ga", 0.6667, 0.3333, 0.1013], ["Ga", 0.8333, 0.6667, 0.1013], ["Ga", 0.8333, 0.1667, 0.1013], ["N", 0.1667, 0.6667, 0.1138], ["N", 0.3333, 1.0, 0.1138], ["N", 0.1667, 0.1667, 0.1138], ["N", 0.3333, 0.5, 0.1138], ["N", 0.5, 0.8333, 0.1138], ["N", 0.5, 0.3333, 0.1138], ["N", 0.6667, 0.6667, 0.1138], ["N", 0.8333, 1.0, 0.1138], ["N", 0.6667, 0.1667, 0.1138], ["N", 0.8333, 0.5, 0.1138], ["N", 0.0, 0.8333, 0.1138], ["N", 1.0, 0.3333, 0.1138], ["Ga", 0.1667, 0.6667, 0.1519], ["Ga", 0.3333, 1.0, 0.1519], ["Ga", 0.1667, 0.1667, 0.1519], ["Ga", 0.3333, 0.5, 0.1519], ["Ga", 0.5, 0.8333, 0.1519], ["Ga", 0.5, 0.3333, 0.1519], ["Ga", 0.6667, 0.6667, 0.1519], ["Ga", 0.8333, 1.0, 0.1519], ["Ga", 0.6667, 0.1667, 0.1519], ["Ga", 0.8333, 0.5, 0.1519], ["Ga", 0.0, 0.8333, 0.1519], ["Ga", 1.0, 0.3333, 0.1519], ["N", 0.0, 0.5, 0.1644], ["N", 0.1667, 0.8333, 0.1644], ["N", 0.0, 0.0, 0.1644], ["N", 0.1667, 0.3333, 0.1644], ["N", 0.3333, 0.6667, 0.1644], ["N", 0.3333, 0.1667, 0.1644], ["N", 0.5, 0.5, 0.1644], ["N", 0.6667, 0.8333, 0.1644], ["N", 0.5, 0.0, 0.1644], ["N", 0.6667, 0.3333, 0.1644], ["N", 0.8333, 0.6667, 0.1644], ["N", 0.8333, 0.1667, 0.1644], ["Ga", 0.0, 0.5, 0.2026], ["Ga", 0.1667, 0.8333, 0.2026], ["Ga", 0.0, 0.0, 0.2026], ["Ga", 0.1667, 0.3333, 0.2026], ["Ga", 0.3333, 0.6667, 0.2026], ["Ga", 0.3333, 0.1667, 0.2026], ["Ga", 0.5, 0.5, 0.2026], ["Ga", 0.6667, 0.8333, 0.2026], ["Ga", 0.5, 0.0, 0.2026], ["Ga", 0.6667, 0.3333, 0.2026], ["Ga", 0.8333, 0.6667, 0.2026], ["Ga", 0.8333, 0.1667, 0.2026], ["N", 0.1667, 0.6667, 0.2151], ["N", 0.3333, 1.0, 0.2151], ["N", 0.1667, 0.1667, 0.2151], ["N", 0.3333, 0.5, 0.2151], ["N", 0.5, 0.8333, 0.2151], ["N", 0.5, 0.3333, 0.2151], ["N", 0.6667, 0.6667, 0.2151], ["N", 0.8333, 1.0, 0.2151], ["N", 0.6667, 0.1667, 0.2151], ["N", 0.8333, 0.5, 0.2151], ["N", 0.0, 0.8333, 0.2151], ["N", 1.0, 0.3333, 0.2151], ["H", 0.3333, 1.0, 0.235], ["H", 0.1667, 0.1667, 0.235], ["H", 0.3333, 0.5, 0.235], ["H", 0.5, 0.8333, 0.235], ["H", 0.6667, 0.6667, 0.235], ["H", 0.6667, 0.1667, 0.235], ["H", 0.8333, 0.5, 0.235], ["H", 0.0, 0.8333, 0.235], ["H", 1.0, 0.3333, 0.235], ["P", 0.8306, 0.1587, 0.8396], ["O", 0.5614, 0.1565, 0.6284], ["O", 0.2262, 0.9438, 0.8938], ["O", 0.2912, 0.1326, 0.9671], ["O", 0.9432, 0.7648, 0.8843], ["P", 0.4651, 0.4332, 0.726], ["O", 0.6863, 0.3572, 0.8881], ["P", 0.7864, 0.6932, 0.8829], ["O", 0.1077, 0.7899, 0.5795], ["O", 0.8289, 0.2625, 0.6668], ["P", 0.4241, 0.0812, 0.6425], ["P", 0.6234, 0.4476, 0.8831], ["O", 0.9399, 0.1105, 0.6598], ["O", 0.7354, 0.803, 0.8795], ["O", 0.2501, 0.7011, 0.599], ["O", 0.7205, 0.8379, 0.9635], ["P", 0.5839, 0.4648, 0.6298], ["O", 0.8543, 0.83, 0.6215], ["O", 0.1411, 0.2828, 0.6956], ["O", 0.5114, 0.3898, 0.6548], ["O", 0.535, 0.4554, 0.7507], ["O", 0.3478, 0.8673, 0.925], ["O", 0.5201, 0.345, 0.6071], ["O", 0.979, 0.247, 0.8349], ["O", 0.1481, 0.813, 0.7009], ["O", 0.8622, 0.1659, 0.7717], ["O", 0.4717, 0.6551, 0.6741], ["P", 0.0973, 0.6765, 0.598], ["P", 0.3439, 0.4446, 0.9469], ["P", 0.8581, 0.8425, 0.9553], ["O", 0.7059, 0.6725, 0.6647], ["O", 0.8848, 0.8535, 0.9262], ["O", 0.6069, 0.92, 0.7315], ["Ga", 0.0465, 0.9384, 0.9029], ["O", 0.7556, 0.2064, 0.8585], ["O", 0.7177, 0.3844, 0.6866], ["Ga", 0.5293, 0.2911, 0.6831], ["O", 0.1544, 0.0896, 0.9253], ["O", 0.4278, 0.3037, 0.7092], ["P", 0.0691, 0.8816, 0.6879], ["O", 0.8143, 0.1737, 0.9656], ["Ga", 0.4126, 0.8612, 0.6106], ["O", 0.848, 0.0679, 0.7124], ["P", 0.8095, 0.2992, 0.953], ["O", 0.3383, 0.9291, 0.6346], ["Ga", 0.874, 0.2213, 0.7378], ["O", 0.9696, 0.026, 0.8836], ["O", 0.723, 0.5759, 0.8614], ["O", 0.4984, 0.0469, 0.8918], ["P", 0.8551, 0.384, 0.6865], ["O", 0.6809, 0.1699, 0.7359], ["P", 0.173, 0.392, 0.7171], ["O", 0.9827, 0.9736, 0.9675], ["P", 0.6916, 0.9587, 0.7054], ["O", 0.9704, 0.5216, 0.675], ["O", 0.5377, 0.5637, 0.6198], ["P", 0.3654, 0.9945, 0.9068], ["O", 0.0101, 0.5248, 0.5843], ["O", 0.3369, 0.1407, 0.5829], ["O", 0.3963, 0.1194, 0.926], ["O", 0.9766, 0.9646, 0.5817], ["Ga", 0.0262, 0.0901, 0.6905], ["O", 0.7927, 0.0022, 0.8503], ["O", 0.7639, 0.105, 0.6282], ["O", 0.6909, 0.8132, 0.7011], ["P", 0.8418, 0.8362, 0.5922], ["P", 0.2932, 0.1642, 0.9385], ["O", 0.7959, 0.2757, 0.9239], ["Ga", 0.006, 0.3467, 0.5964], ["O", 0.4748, 0.5177, 0.965], ["O", 0.6995, 0.3054, 0.583], ["O", 0.328, 0.4444, 0.7272], ["O", 0.4199, 0.9876, 0.7417], ["O", 0.279, 0.3055, 0.6072], ["P", 0.3615, 0.2318, 0.6066], ["O", 0.1539, 0.0285, 0.6754], ["O", 0.4394, 0.1098, 0.6714], ["P", 0.8157, 0.9742, 0.8791], ["O", 0.203, 0.8418, 0.9643], ["P", 0.34, 0.8492, 0.9555], ["O", 0.7467, 0.0284, 0.8972], ["O", 0.441, 0.6039, 0.5743], ["O", 0.7155, 0.8508, 0.5835], ["O", 0.3403, 0.7169, 0.9638], ["P", 0.749, 0.045, 0.7879], ["Ga", 0.6816, 0.1564, 0.6011], ["O", 0.3268, 0.1417, 0.6315], ["O", 0.5266, 0.9857, 0.5853], ["O", 0.86, 0.192, 0.5816], ["O", 0.297, 0.5351, 0.6365], ["O", 0.7398, 0.5184, 0.629], ["Ga", 0.8716, 0.696, 0.6401], ["O", 0.2836, 0.7088, 0.6655], ["Ga", 0.6986, 0.1872, 0.8925], ["O", 0.6001, 0.0109, 0.7753], ["O", 0.8531, 0.7074, 0.9655], ["O", 0.3329, 0.5282, 0.9264], ["O", 0.8987, 0.3585, 0.7124], ["O", 0.7613, 0.9215, 0.7917], ["P", 0.884, 0.1937, 0.6464], ["O", 0.9778, 0.9133, 0.7066], ["O", 0.9431, 0.436, 0.9621], ["O", 0.5671, 0.5594, 0.7054], ["P", 0.6148, 0.6763, 0.6851], ["O", 0.0747, 0.3247, 0.7398], ["O", 1.0, 0.3216, 0.6312], ["P", 0.5649, 0.0285, 0.7462], ["O", 0.1863, 0.5285, 0.7071], ["O", 0.9826, 0.7713, 0.6673], ["Ga", 0.1411, 0.6494, 0.6899], ["O", 0.4702, 0.98, 0.9658], ["O", 0.1733, 0.4122, 0.5801], ["Ga", 0.3535, 0.5023, 0.6044], ["O", 0.6311, 0.9886, 0.6827], ["O", 0.0277, 0.6745, 0.6229], ["O", 0.823, 0.6972, 0.5808], ["O", 0.4743, 0.3894, 0.8796], ["O", 0.734, 0.1141, 0.8144], ["O", 0.4841, 0.7855, 0.6332], ["O", 0.2116, 0.3569, 0.9644], ["P", 0.3808, 0.6714, 0.6518], ["O", 0.6817, 0.3077, 0.964], ["O", 0.698, 0.5837, 0.9048], ["O", 0.3699, 0.3226, 0.9339]]}, "definitions": "The barrier for holes is the channel's valence edge less the insulator's, and that for electrons is the insulator's conduction edge less the channel's. By our own rule, the glass's valence edge passes over one filled level for every 20 anions, which in oxides usually puts it 0.2 to 0.7 eV under the highest, and with nitrogen can put it further. Its conduction edge passes over up to as many empty levels that are spread over fewer than ten atoms.", "run_times": ["r²SCAN and HSE06 on the channel's crystal (4 atoms): 11 s on 16 vCPUs (Intel Xeon).", "melt, quench and vibrations of the glass with PET-MAD, 6 runs (115 atoms): 1,329 to 2,860 s each on 4 vCPUs (AMD EPYC, Intel Xeon).", "r²SCAN relaxation of the glass in the DFT code, 6 runs (115 atoms): 290 to 589 s each on 16 vCPUs (Intel Xeon).", "levels of the glass in the DFT code, once with HSE06 and twice with dielectric-dependent PBE0, 6 runs (115 atoms): 398 to 894 s each on 16 vCPUs (Intel Xeon).", "melt and quench of the insulator on the channel with PET-MAD, 10 runs (292 atoms): 1,514 to 2,509 s each on 16 vCPUs (AMD EPYC).", "r²SCAN relaxation of the stack in the DFT code, 10 runs (382 atoms): 618 to 1,331 s each on 16 vCPUs (Intel Xeon)."]}